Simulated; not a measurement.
{"formula": "Sr3Nb4O12", "space_group": "Im-3", "property": "relaxed structure and formation energy", "method": {"name": "r²SCAN", "program": "dft", "known_error": "On oxides and halides in our tests, it missed measured formation enthalpies by 0.07 eV per atom and volumes by 1% on average. Its competing phases and elements may have used any of our builds. Put on one zero, their energies agreed within 0.13 meV per atom in nine of ten, but about one magnetic run in fifty ended in another state."}, "notes": ["A learned potential took the relaxation's first steps, and DFT finished it. No distortion of lower symmetry was looked for, except any that an order of spins or orbitals brings, so the crystal may be unstable against one.", "The hull is built from a list of measured and predicted phases of these elements, in the same method. Most of those were relaxed by a learned potential and then loosely by DFT, which in a few left the potential's cell as it was.", "In our tests the cohesive energies of 22 transition metals missed by 0.4 eV per atom on average, and a compound carries its elements' errors in proportion.", "The states at the Fermi level are averaged over about 0.1 eV.", "The formation energy is relative to fcc Sr (ferromagnetic in r²SCAN, unlike the real metal; the moments lower that metal by about 8 meV per Sr atom), bcc Nb and O₂ molecules."], "structure": {"cell": {"a": 7.994}, "sites": [["Sr", "6b", 0, 0.5, 0.5], ["Nb", "8c", 0.25, 0.25, 0.25], ["O", "24g", 0, 0.2458, 0.2661]], "relaxed_in": "r²SCAN", "before_relaxation": {"source": "a calculated one from the Alexandria database", "space_group": "Im-3", "cell": {"a": 8.096}, "sites": [["Sr", "6b", 0, 0.5, 0.5], ["Nb", "8c", 0.25, 0.25, 0.25], ["O", "24g", 0, 0.2409, 0.2707]]}}, "values": {"formation_energy_eV_per_atom": -3.125, "energy_above_hull_meV_per_atom": 2, "cohesive_energy_eV_per_atom": 6.56, "band_gap_eV": 0.0, "states_at_fermi_level_per_eV_per_atom": 0.2, "unenhanced_sommerfeld_coefficient_mJ_per_K2_per_mol_of_atoms": 0.46, "density_g_per_cm3": 5.37, "volume_Å3_per_atom": 13.44, "magnetic_order": "none", "dimensions_of_bonding": 3, "is_polar": false, "nearest_neighbours_Å": {"Nb–O": 2.0, "Sr–O": 2.71}, "neighbours": {"Sr": "12 O (4 at 2.71, 4 at 2.76 and 4 at 2.94 Å) [SrO₁₂ cuboctahedron]", "Nb": "6 O at 2.00 Å [NbO₆ octahedron]", "O": "2 Nb at 2.00 Å (172° apart) and 3 Sr (1 at 2.71, 1 at 2.76 and 1 at 2.94 Å)"}, "shortest_distances_of_other_pairs_Å": {"Sr–Nb": 3.46, "Sr–Sr": 4.0, "Nb–Nb": 4.0}, "lowest_mixture_of_other_formulas": [{"formula": "Sr2Nb2O7", "space_group": "Cmc2_1", "share_of_atoms": 0.579, "formation_energy_eV_per_atom": -3.201, "structure_is_from": "the Materials Project"}, {"formula": "SrNb2O6", "space_group": "P2_1/c", "share_of_atoms": 0.237, "formation_energy_eV_per_atom": -3.131, "structure_is_from": "the Materials Project"}, {"formula": "SrNb2O4", "space_group": "Pbcm", "share_of_atoms": 0.184, "formation_energy_eV_per_atom": -2.891, "structure_is_from": "the Materials Project"}], "energy_above_that_mixture_meV_per_atom": 2}, "notes_on_the_results": {"notes": ["Through its 12 O, Sr shares faces with 4 Sr and 8 Nb, and corners with 8 Sr. Through its 6 O, Nb shares faces with 6 Sr, and corners with 6 Nb (Nb–O–Nb 172°).", "Another structure of this formula, one from Alexandria in space group Im-3m, is level with the crystal, and has nearly the same volume.", "No lower state came from starting with parallel or opposed spins. The first, coarse run had moments, which died in the relaxation.", "Its electrons could fill whole bands, but these overlap the next by at least 1.87 eV."]}, "run_times": {"relaxation_and_ground_state": ["The learned potential PET-MAD, first guess at the structure, which DFT may not use (19 atoms): 12 s on 4 vCPUs (AMD EPYC).", "r²SCAN single point, 8 runs: from 6 s (19 atoms, 32 k-points, spin-polarised) to 73 s (38 atoms, 54 k-points, spin-polarised, light settings) on 4 vCPUs, summing to 3.0 min.", "r²SCAN relaxation, 3 runs (19 atoms): from 15 s (7×7×7 k-mesh, 2 steps) to 2.0 min (6×6×6 k-mesh, spin-polarised, 5 steps) on 4 vCPUs (Intel Xeon), summing to 2.8 min.", "r²SCAN single point with band energies (19 atoms, 6×6×6 k-mesh, bands at 57 k-points): 18 s on 4 vCPUs (Intel Xeon 6975P-C).", "Together these used 25 vCPU-minutes."]}}